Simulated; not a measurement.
{"formula": "Sc12RhIn3", "space_group": "P4/mmm", "property": "plasma frequency and Fermi velocity", "method": {"name": "r²SCAN", "program": "The DFT code and BoltzTraP2 26.3.1", "known_error": "In our tests on 28 metals, its plasma frequencies missed the measured ones by 13% in the median and were mostly too high, most of all in the magnets Fe and FeSn, at 1.7 and 2.6 times the measured."}, "notes": ["BoltzTraP2 interpolated the bands from 1012 irreducible k-points. The sums over the Fermi surface are at 300 K, without spin–orbit coupling. The plasma frequency is Drude's, unscreened. All electrons are taken to have one mean free path λ, which isn't calculated. Correlations that make electrons heavier are left out.", "These are the figures of the magnetic order that is given, and can change much with that order.", "The remaining notes are on the crystal's structure and ground state.", "r²SCAN can give a metal moments that are too large, or that the real one lacks, and can choose the wrong order."], "caution": "The crystal's structure or ground state is in some doubt; see the notes after the results.", "structure": {"cell": {"a": 4.569, "c": 17.143}, "sites": [["Sc", "1a", 0, 0, 0], ["Sc", "1b", 0, 0, 0.5], ["Sc", "2g", 0, 0, 0.2384], ["Sc", "4i", 0, 0.5, 0.1061], ["Sc", "4i", 0, 0.5, 0.3694], ["Rh", "1c", 0.5, 0.5, 0], ["In", "1d", 0.5, 0.5, 0.5], ["In", "2h", 0.5, 0.5, 0.2398]], "relaxed_in": "r²SCAN", "starting_structure": "a calculated one from the Alexandria database"}, "values": {"plasma_frequency_eV": 1.75, "rms_fermi_velocity_1e5_m_per_s": 1.86, "resistivity_times_mean_free_path_1e-16_ohm_m2": 33.3, "lowest_plasma_frequency_eV": 1.64, "highest_plasma_frequency_eV": 1.8, "resistivity_times_mean_free_path_along_best_axis_1e-16_ohm_m2": 30.0, "resistivity_times_mean_free_path_along_worst_axis_1e-16_ohm_m2": 42.6, "spin_polarisation_of_current_percent": 11}, "ground_state": {"method": "r²SCAN", "program": "dft", "energy_above_hull_meV_per_atom": 80, "magnetic_order": "ferromagnetic", "kind_of_order_is_decided_in_this_method": false}, "notes_on_the_results": {"notes": ["The plasma frequency is 1.80 eV in the ab plane and 1.64 along c, with a root mean square of 1.75.", "The resistivity times λ is 30.0 × 10⁻¹⁶ Ω m² in the ab plane and 42.6 along c, with a harmonic mean of 33.3.", "The mean plasma frequency is 1.30 eV for the majority spin and 1.17 eV for the minority spin, which add in squares. In these sums the two spins have 0.57 and 0.19 states per eV and atom, with root-mean-square velocities of 1.60 and 2.48 × 10⁵ m/s. With one relaxation time, the current's spin polarisation is 11%, in favour of the majority spin.", "The remaining notes are on the crystal's structure and ground state.", "The magnetic order is undecided, since the lowest states are too close to rank with confidence."]}, "run_times": {"this_property": ["r²SCAN single point with band energies, 10 runs (16 atoms, 256 k-points, spin-polarised): from 74 s (bands at 72 k-points) to 2.3 min (bands at 320 k-points) on 16 vCPUs (Intel Xeon), summing to 17 min.", "BoltzTraP2, band interpolation and Boltzmann transport, 5 runs (16 atoms, 25 bands): from 4 s (30 irreducible k-points) to 17 s (1,012 irreducible k-points) on 4 vCPUs (AMD EPYC), summing to 39 s.", "Together these used 4.6 vCPU-hours."]}}